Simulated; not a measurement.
{"formula": "Rh5Ir6Zn", "space_group": "Immm", "property": "plasma frequency and Fermi velocity", "method": {"name": "r²SCAN", "program": "The DFT code and BoltzTraP2 26.3.1", "known_error": "In our tests on 28 metals, its plasma frequencies missed the measured ones by 13% in the median and were mostly too high, most of all in the magnets Fe and FeSn, at 1.7 and 2.6 times the measured."}, "notes": ["BoltzTraP2 interpolated the bands from 11197 irreducible k-points. The sums over the Fermi surface are at 300 K, without spin–orbit coupling. The plasma frequency is Drude's, unscreened. All electrons are taken to have one mean free path λ, which isn't calculated. Correlations that make electrons heavier are left out."], "structure": {"cell": {"a": 3.819, "b": 7.65, "c": 11.454}, "sites": [["Rh", "2a", 0, 0, 0], ["Rh", "4i", 0, 0, 0.3336], ["Rh", "4j", 0.5, 0, 0.168], ["Ir", "4h", 0, 0.2545, 0.5], ["Ir", "8l", 0, 0.2489, 0.1669], ["Zn", "2d", 0.5, 0, 0.5]], "relaxed_in": "r²SCAN", "starting_structure": "a calculated one from the Alexandria database"}, "values": {"plasma_frequency_eV": 4.28, "rms_fermi_velocity_1e5_m_per_s": 3.0, "resistivity_times_mean_free_path_1e-16_ohm_m2": 8.99, "lowest_plasma_frequency_eV": 3.56, "highest_plasma_frequency_eV": 4.68, "resistivity_times_mean_free_path_along_best_axis_1e-16_ohm_m2": 7.64, "resistivity_times_mean_free_path_along_worst_axis_1e-16_ohm_m2": 12.1}, "ground_state": {"method": "r²SCAN", "program": "dft", "energy_above_hull_meV_per_atom": 67, "magnetic_order": "none"}, "notes_on_the_results": {"notes": ["The plasma frequency is 4.68 eV along a, 4.52 along b and 3.56 along c, with a root mean square of 4.28. On their own k-mesh, these sums have 1.08 states per eV and atom at the Fermi level.", "The resistivity times λ is 7.64 × 10⁻¹⁶ Ω m² along a, 8.34 along b and 12.1 along c, with a harmonic mean of 8.99."]}, "run_times": {"this_property": ["r²SCAN single point with band energies, 26 runs (12 atoms, 288 k-points): from 12 s (bands at 320 k-points) to 1.8 min (bands at 933 k-points) on 16 vCPUs, summing to 18 min.", "BoltzTraP2, band interpolation and Boltzmann transport, 4 runs (12 atoms, 10 bands): from 5 s (78 irreducible k-points) to 12 s (1,319 irreducible k-points) on 4 vCPUs (Intel Xeon), summing to 28 s.", "BoltzTraP2, band interpolation and Boltzmann transport, 2 runs (12 atoms, 10 bands): 46 s (3,789 irreducible k-points) and 7.3 min (11,197 irreducible k-points) on 32 vCPUs (Intel Xeon).", "Together these used 9.2 vCPU-hours."]}}